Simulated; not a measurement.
{"step": "N2H4* → NH2NH* + H*", "covered_by": "PhEt*, 3 in the cell, or 1.7 a nm²", "abbreviations": {"PhEt": "ethylbenzene, C8H10"}, "face": "Mo(110)", "about": "Part of a network of reactions for the thermal atomic layer deposition of Mo on itself. The slab was cut from the crystal at rev-vdW-DF2's lattice (a = 3.149 Å), and is 6.7 Å thick, with its lowest 50% of atoms held. In rev-vdW-DF2's tests of this slab with Cl, CO and an adatom, a finer k-mesh than the energies' moved an energy of adsorption by up to 0.03 eV (1.5%), a wider cell (where the site was the same) by 0.02 eV (0.8%), and more held layers by 0.02 eV (0.9%), where the percentages are of those energies' mean size. ", "method": "Plane-wave PAW DFT in our DFT code. rev-vdW-DF2 made the structures and vibrations, from starts that learned potentials proposed, and r²SCAN+rVV10, optB88-vdW and RPBE are single points on those structures. optB88-vdW is close kin to rev-vdW-DF2, so their agreement shows little. RPBE has no dispersion, so it binds large fragments too weakly, to the slab and to each other. A star marks what is adsorbed. Energies are electronic, with no zero-point energy unless they say so. PET-MAD ran with D3 dispersion. The slab is Mo100, with its lowest 50 atoms held, in a cell of 1.75 nm² by 25 Å, with a dipole correction. Its k-mesh is 2×2 shifted for structures and 3×3 for energies, which are extrapolated from a Gaussian smearing of 0.2 eV. Each energy had a search for lower electronic states. rev-vdW-DF2's also tested for a magnet, and the other methods have spin only where it found one. In a bond or a structure the slab's atoms are marked (s) and the layer's (l), and z is from the slab's highest atom under the layer alone. Atoms count as bonded within 1.22 times the sum of their covalent radii plus 0.1 Å, and hollows of different stacking aren't told apart. Wavenumbers are with the slab held still, so by the reduced mass the stretch of a bond to one of its atoms is too low, by up to about half where that atom is much the lighter. The layer is held still too, so the stretch of a heavy atom's bond to one of its light atoms can be several times too low. The layer's copies are spectators, and whatever the equation names is added to them. Every structure has that same count, which stay whole on the slab but are arranged anew, and its energy is taken against the layer alone, as its own search arranged it, which needn't be the lowest way. What is added can squeeze the spectators into the rest of a small cell, which can cost more than on a wide face at this coverage. Only a metal atom that is added, bare or in a complex, may bond to spectators, and not if one of its ligands is their like. Any other bond to one counts as another species, and so as another step. Whether such a layer would form, or last at a process's temperature, isn't tested here. Each reactant and product is at its lowest found, in a cell of its own with the whole layer.", "the_layer_alone_in_rev-vdW-DF2": {"copies_by_their_bonds": {"C to 1 Mo (×3); C to 2 Mo (×2); C to 3 Mo": 3}}, "search": "The learned potential PET-MAD began 18 scans and 40 guesses with the bonds half made, tried tops in 64 further arrangements of the spectators, and refined the lowest. DFT tried 3 of its lowest paths, and a lower one may exist. Moves between sites, of the spectators too, are taken to be faster than the step.", "known_errors": ["Against 15 barriers of small molecules on Ru, Rh, Ir and NiAl, derived from measurements (three are those of functionals that match molecular beams, one of them RPBE), the mean absolute error was 0.41 eV (46% of the mean size) in rev-vdW-DF2, 0.50 (55%) in r²SCAN+rVV10, 0.35 (39%) in optB88-vdW and 0.16 (18%) in RPBE. On average rev-vdW-DF2 put the 7 from the gas 0.56 eV (77%) too low, the 5 splittings on the surface 0.29 eV (31%) too low and the 3 recombinations 0.28 eV (22%) too high. In rev-vdW-DF2, 29 differences between them of over 0.2 eV (0.87 on average) were 58% off, and 86% had the right sign. So rev-vdW-DF2 missed our pass mark (0.2 eV and 25%, with differences under 50% off and 85% right in sign). RPBE met it. Trends between faces are barely tested. No measured case had a halogen, a precursor or a large ligand, or was on Mo or a silicide.", "That check is of clean faces. Among spectators only two values were checked, water's binding among O on Ru and CO's barrier to burning among O on Rh (with 0.44 of a layer, against the measured 0.5), and the mean absolute error was 0.18 eV (20% of the mean size) in rev-vdW-DF2, 0.33 (37%) in r²SCAN+rVV10, 0.18 (21%) in optB88-vdW and 0.27 (30%) in RPBE. These are too few for a pass.", "A lower arrangement may exist. A fragment that is no step's reactant has seldom had such a start.", "Of 161 random states and tops on covered faces, a search twice as long from another seed found one lower by over 0.1 eV for 29 (18%), by 1.12 eV at most, and only a higher one for 25. It found one for 1 of the 2 that had none.", "In 14 random cases with no spin in the narrower cells, VASP's r²SCAN+rVV10 gave the saddles' heights over their two ends within 0.008 eV of this program's on average (1.0% of their mean size), and 0.04 eV at worst."], "outcome": "The top is a saddle that was converged on DFT's forces, with a negative curvature along its mode. DFT relaxations from its two sides gave the structures before and after it. Those could stop at 0.05 eV/Å, so either may be a shelf and no true minimum.", "top_above_the_reactants_eV": {"covered": {"rev-vdW-DF2": 0.44, "r²SCAN+rVV10": 0.44, "optB88-vdW": 0.48, "RPBE": 0.41, "range": "0.07 eV, 16% of their mean size (0.04 eV without RPBE)"}, "clean": {"rev-vdW-DF2": 0.58, "r²SCAN+rVV10": 0.59, "optB88-vdW": 0.63, "RPBE": 0.69}}, "top_above_the_free_molecule_eV": {"covered": {"rev-vdW-DF2": -0.85, "r²SCAN+rVV10": -0.92, "optB88-vdW": -0.81, "RPBE": 0.15, "range": "1.07 eV, 157% of their mean size (0.11 eV without RPBE)", "signs": "differ, but only by RPBE's"}, "clean": {"rev-vdW-DF2": -1.15, "r²SCAN+rVV10": -1.29, "optB88-vdW": -1.09, "RPBE": -0.22}}, "top_above_the_products_eV": {"covered": {"rev-vdW-DF2": 1.89, "r²SCAN+rVV10": 2.03, "optB88-vdW": 1.9, "RPBE": 1.72, "range": "0.31 eV, 16% of their mean size (0.14 eV without RPBE)"}, "clean": {"rev-vdW-DF2": 1.83, "r²SCAN+rVV10": 1.93, "optB88-vdW": 1.87, "RPBE": 1.81}}, "reaction_energy_eV": {"covered": {"rev-vdW-DF2": -1.45, "r²SCAN+rVV10": -1.59, "optB88-vdW": -1.42, "RPBE": -1.31, "range": "0.28 eV, 19% of their mean size (0.17 eV without RPBE)", "signs": "agree"}, "clean": {"rev-vdW-DF2": -1.25, "r²SCAN+rVV10": -1.34, "optB88-vdW": -1.24, "RPBE": -1.12}}, "rise_of_the_top_from_the_clean_face_eV": {"rev-vdW-DF2": 0.3, "r²SCAN+rVV10": 0.36, "optB88-vdW": 0.27, "RPBE": 0.37, "range": "0.10 eV, 31% of their mean size (0.09 eV without RPBE)", "signs": "agree"}, "rates": {"about": "By transition-state theory, at kT/h over the highest in free energy of the top and the two sides, with no tunnelling, diffusion or count of equivalent paths. Where two fragments meet, a constant is per site, and is to be multiplied by both coverages. The adsorbate's atoms vibrate harmonically on a rigid slab, with imaginary modes and those under 50 cm⁻¹ raised to that, which understates the entropy of what is loosely bound. They leave out the layer's own vibrations and the entropy of its arrangements.", "°C": [200, 300, 400], "forward": {"rev-vdW-DF2_zero_point_change_to_the_top_eV": -0.21, "rev-vdW-DF2_prefactor_over_the_top_at_300_°C_per_s": "6.6e+12", "log10_rate_constant_per_s": {"rev-vdW-DF2": [10.3, 10.8, 11.1], "r²SCAN+rVV10": [10.2, 10.7, 11.1], "optB88-vdW": [9.8, 10.4, 10.8], "RPBE": [10.6, 11.0, 11.4], "range": [0.8, 0.6, 0.6], "range_without_RPBE": [0.5, 0.4, 0.3]}}, "backward": {"rev-vdW-DF2_zero_point_change_to_the_top_eV": -0.07, "rev-vdW-DF2_prefactor_over_the_top_at_300_°C_per_s": "2.8e+13", "log10_rate_constant_per_s": {"rev-vdW-DF2": [-6.0, -2.5, -0.1], "r²SCAN+rVV10": [-7.5, -3.7, -1.1], "optB88-vdW": [-6.1, -2.6, -0.2], "RPBE": [-4.2, -1.0, 1.2], "range": [3.3, 2.7, 2.3], "range_without_RPBE": [1.5, 1.2, 1.0]}}, "from_the_gas": {"about": "Of an ideal gas that is trapped at every collision, and then either leaves or takes this step, on 15 sites a nm². It assumes a free way to where the path begins, which may be a ready hole in the layer, so the real chance may be orders of magnitude lower.", "collisions_per_site_and_s_at_10_Pa": [14000.0, 13000.0, 12000.0], "log10_chance_per_collision_if_the_way_in_is_free": {"rev-vdW-DF2": [0.0, 0.0, 0.0], "r²SCAN+rVV10": [0.0, 0.0, 0.0], "optB88-vdW": [0.0, 0.0, 0.0], "RPBE": [-4.2, -4.1, -4.0], "range": [4.2, 4.1, 4.0], "range_without_RPBE": [0.0, 0.0, 0.0]}}}, "in_rev-vdW-DF2": {"apart": {"N2H4*": "N to 1 Mo (×2)", "H*": "H to 3 Mo", "NH2NH*": "N to 2 Mo; N to 1 Mo"}, "along_the_path": {"before": {"eV_against_the_top_on_the_structures_mesh": -0.43, "parting_N1–H2_Å": 1.04, "bonded": "N to 1 Mo (×2)"}, "top": {"eV_against_the_top_on_the_structures_mesh": 0.0, "parting_N1–H2_Å": 1.39, "bonded": "N to 1 Mo (×2); H to 1 Mo"}, "after": {"eV_against_the_top_on_the_structures_mesh": -1.83, "parting_N1–H2_Å": 2.85, "bonded": "N to 2 Mo; H to 3 Mo; N to 1 Mo"}}, "at_the_top": {"bonds_to_the_slab_Å": {"N1–Mo(s)": [2.19], "H2–Mo(s)": [2.06], "N4–Mo(s)": [2.3]}, "own_bonds_Å": {"N1–H3": 1.03, "N1–N4": 1.43, "N4–H5": 1.03, "N4–H6": 1.03}, "bader_charge_e": -0.42, "bader_charges_e": {"N1": -0.74, "H2": -0.01, "H3": 0.34, "N4": -0.73, "H5": 0.36, "H6": 0.35}, "work_function_eV": {"the_layer_alone": 3.58, "with_it": 3.34}, "wavenumbers_cm-1": "1326i 137 180 207 324 396 425 535 877 907 1042 1105 1207 1291 1533 3216 3307 3320", "to_the_nearest_spectators_Å": ["N4–H(l) 2.71", "H6–H(l) 2.72", "H3–H(l) 2.84"], "structure_Å": "N1 0.00 0.00 1.98; H2 -1.20 -0.24 1.34; H3 -0.11 0.47 2.89; N4 0.57 -1.31 2.08; H5 1.54 -1.24 2.43; H6 0.01 -1.93 2.68; Mo(s) -0.04 0.68 -0.09; Mo(s) 0.91 -1.93 -0.10; H(l) 1.56 -3.76 2.66; H(l) -2.70 -2.11 2.83; H(l) 0.85 3.12 2.53"}}, "notes": ["Some of the clean face's values are from a cell of another width."], "doubts": ["The barrier to getting through the layer from the gas has no estimate here, and may be what limits this step."], "run_times": ["a search for a fragment's layers with the learned potential PET-MAD (226 atoms): 3,383 s on 16 vCPUs (AMD EPYC).", "anneals by molecular dynamics, and relaxations with a learned potential, and not DFT (154 atoms): 136 s on one shared H100.", "relaxations with a learned potential, and not DFT (154 atoms): 2 s on one shared H100.", "rev-vdW-DF2 relaxation of a slab in our DFT code, 5 runs (154 atoms): 256 to 1,105 s each on 16 vCPUs (AMD EPYC, Intel Xeon).", "a run of our DFT code that needed more memory, 2 runs (154 to 160 atoms): 186 to 487 s each on 16 vCPUs (AMD EPYC, Intel Xeon).", "rev-vdW-DF2 single point on a slab in our DFT code, with a search for lower electronic states, 2 runs (154 to 160 atoms): 259 to 476 s each on 32 vCPUs (AMD EPYC, Intel Xeon).", "a search for a fragment's poses with the learned potential PET-MAD (106 atoms): 119 s on 16 vCPUs (AMD EPYC).", "a search for a step's saddles with the learned potential PET-MAD, 2 runs (106 to 160 atoms): 512 to 1,487 s each on 16 vCPUs (AMD EPYC, Intel Xeon).", "a search for a fragment's poses among spectators with the learned potential PET-MAD (160 atoms): 542 s on 16 vCPUs (AMD EPYC).", "rev-vdW-DF2 search for a saddle and its ends in our DFT code, with the learned potential PET-MAD choosing the steps (160 atoms): 3,449 s on 16 vCPUs (Intel Xeon).", "rev-vdW-DF2 single point on a slab in our DFT code, with a search for lower electronic states, 2 runs (154 atoms): 61 to 548 s each on 16 vCPUs (AMD EPYC).", "r²SCAN+rVV10 single point on a slab in our DFT code, with a search for lower electronic states, 2 runs (154 to 160 atoms): 332 to 511 s each on 16 vCPUs (AMD EPYC, Intel Xeon).", "optB88-vdW single point on a slab in our DFT code, with a search for lower electronic states, 2 runs (154 to 160 atoms): 117 to 128 s each on 16 vCPUs (AMD EPYC).", "RPBE single point on a slab in our DFT code, with a search for lower electronic states, 2 runs (154 to 160 atoms): 88 to 113 s each on 16 vCPUs (AMD EPYC).", "rev-vdW-DF2 force constants of an adsorbate by finite differences in our DFT code (160 atoms): 1,977 s on 16 vCPUs (Intel Xeon)."]}